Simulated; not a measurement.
{"formula": "HfV2", "space_group": "I4_122", "property": "sound speeds, the Debye temperature, and rough estimates of the thermal conductivity", "method": {"name": "Christoffel's equation for sound, starting from the crystal as relaxed in r²SCAN+D4", "program": "dft", "run_in": "r²SCAN+D4", "by_quantity": ["Debye temperature, longitudinal speed of sound, transverse speed of sound: r²SCAN+D4, from the elastic constants"], "in_general": "The elastic constants, from strained cells in the ground state's own method, give the speeds and the Debye temperature. Cahill's model gives the conductivity of a glass, and Slack's formula a rough one for the crystal, with no scattering calculated and the anharmonicity guessed from Poisson's ratio. In our test on 51 measured crystals, with r²SCAN's elastic constants, Slack's was typically off by a factor of 2.6, either way. The ground state's own program gives the stresses. Our own scripts fit the elastic constants to them, and apply the published formulas."}, "values": {"longitudinal_sound_speed_of_a_polycrystal_in_km/s": 4.2, "shear_sound_speed_of_a_polycrystal_in_km/s": 1.92, "Debye_mean_of_the_sound_speeds_in_km/s": 2.16, "highest_sound_speed_in_any_direction_in_km/s": 4.59, "lowest_sound_speed_in_any_direction_in_km/s": 1.74, "acoustic_impedance_of_a_polycrystal_in_MRayl": 39.1, "Debye_temperature_from_the_elastic_constants_in_K": 251, "least_lattice_thermal_conductivity_at_300_K_by_Cahill's_model_in_W/(m_K)": 0.64, "lattice_thermal_conductivity_at_300_K_by_Slack's_formula_in_W/(m_K)": null}, "structure": {"cell": {"a": 5.388, "c": 6.885}, "sites": [["Hf", "4a", 0, 0, 0], ["V", "8f", 0.5084, 0.25, 0.125]], "relaxed_in": "r²SCAN+D4", "starting_structure": "a measured one from the Crystallography Open Database"}, "notes_on_the_results": {"notes": ["Sound, from the elastic constants by the DFT code's r²SCAN+D4: in a polycrystal 4.20 km/s lengthwise and 1.92 in shear, from a bulk modulus of 119 GPa, a shear modulus of 34.4 GPa and a density of 9.32 g/cm³. Its acoustic impedance is 39.1 MRayl.", "The three waves' speeds in km/s are 4.03, 2.39 and 1.74 along a; 4.59, 1.74 and 1.74 along c. Over all directions they range from 1.74 to 4.59.", "Debye temperature: 251 K, from a mean speed of 2.16 km/s, which is over the single crystal's directions and weights the slowest waves most.", "Cahill's model gives 0.64 W/(m K) at 300 K for the conductivity that its lattice would have as a glass, which is roughly the least that it could have.", "In r²SCAN+D4 it is a metal, whose electrons carry and scatter heat, so Slack's estimate is left out.", "A scan of these strained cells with the program dftd4 found no sharp step in D4."]}, "run_times": {"this_calculation": ["r²SCAN+D4 relaxation in a fixed cell for the elastic constants, 5 runs (12 atoms, 1,690 k-points, spin-polarised): from 99 s (2 steps) to 13 min (6 steps) on 16 vCPUs (AMD EPYC), summing to 41 min.", "dftd4, D4 dispersion coefficients under strain (12 atoms): 2 s on 4 vCPUs (AMD EPYC).", "Together these used 11 vCPU-hours."]}}